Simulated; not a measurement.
{"formula": "Sr2Cu(BO3)2", "space_group": "P2_1/c", "property": "orbital make-up of the electronic states", "method": {"name": "r²SCAN, with Löwdin's projections of the states", "program": "our DFT code", "known_error": "In our tests on 61 crystals, our DFT code and VASP agreed within 0.05 eV on a centre and 1 point on a share nine times in ten, but another choice of orbitals often changes a share by 10 to 60% of itself, and typically moves a centre by 0.1 eV, or by 0.3 for an early metal's d and 0.7 for a metal's p."}, "notes": ["Our DFT code projects the states on free atoms' orbitals, made orthogonal by Löwdin's method, and our own script averages over energy, so counts and shares are approximate.", "A shell's centre is the mean energy of the middle 80% of its filled states, over all its element's atoms, and its marks are the means around their 10% and 90% points. Its count includes its share of the bonds, so a formally empty shell has one too.", "What a shell has below the lowest energy that is counted, as in the 2s bands of N, O and F, is left out, so its count can be short.", "Energies are from the valence-band top, and states are counted down to −12 eV. A shell may have gaps between its marks, so its centre is a mean and needn't be a level. Weight in a distant band can pull a mark far out, and the centre too.", "The shares of the highest filled and the lowest empty state are means over any states that are degenerate with them. Those within 0.3 eV can differ, since a flatter band nearby can outweigh that state.", "The rest of the states lies in shells that aren't named, such as most elements' outer s, or in no orbital, as between the atoms. Most metals' empty p shells aren't projected on, so their neighbours' counts and shares take in part of that weight.", "The empty d shell of Sr is projected on for the shares, and not for the counts.", "The d shell of Sr is wide enough to take in part of the neighbours' states, so its weight in the filled states can be too high.", "The remaining notes are on the crystal's structure and ground state.", "r²SCAN can choose the wrong magnetic order, or give one to a crystal that really has none."], "caution": "The crystal's structure or ground state is in some doubt; see the notes after the results.", "structure": {"cell": {"a": 5.729, "b": 8.821, "c": 6.011, "beta": 116.66}, "sites": [["Sr", "4e", 0.3287, 0.1048, 0.6614], ["Cu", "2a", 0, 0, 0], ["B", "4e", 0.1971, 0.7481, 0.3395], ["O", "4e", 0.0353, 0.1865, 0.1853], ["O", "4e", 0.2059, 0.5941, 0.8186], ["O", "4e", 0.4114, 0.6631, 0.3844]], "relaxed_in": "r²SCAN", "starting_structure": "a measured one from the Crystallography Open Database"}, "values": {"filled_shells": {"Cu 3d": {"electrons_per_atom": 9.2, "centre_eV": -2.47, "lower_mark_eV": -4.9, "upper_mark_eV": -1.2}, "B 2p": {"electrons_per_atom": 1.0, "centre_eV": -5.12, "lower_mark_eV": -6.3, "upper_mark_eV": -3.0}, "O 2p": {"electrons_per_atom": 5.1, "centre_eV": -3.48, "lower_mark_eV": -6.3, "upper_mark_eV": -1.3}}, "shares_within_0.3_eV_of_the_valence_band_top_percent": {"O 2p": 62, "Cu 3d": 32, "Sr 4d": 2, "B 2p": 1, "the rest": 4}, "shares_within_0.3_eV_of_the_conduction_band_bottom_percent": {"Cu 3d": 59, "O 2p": 33, "B 2p": 2, "Sr 4d": 2, "the rest": 5}, "shares_of_the_highest_filled_state_percent": {"O 2p": 68, "Cu 3d": 27, "Sr 4d": 1, "the rest": 3}, "shares_of_the_lowest_empty_state_percent": {"Cu 3d": 61, "O 2p": 30, "B 2p": 4, "Sr 4d": 1, "the rest": 4}, "other_spins_edge_below_the_valence_band_top_eV": 0.74, "other_spins_edge_above_the_conduction_band_bottom_eV": 2.5, "top_and_bottom_have_opposite_spins": true}, "ground_state": {"method": "r²SCAN", "program": "our DFT code", "energy_above_hull_meV_per_atom": 0, "magnetic_order": "ferromagnetic", "kind_of_order_is_decided_in_this_method": false}, "notes_on_the_results": {"notes": ["The remaining notes are on the crystal's structure and ground state.", "The magnetic order is undecided, since the lowest states are too close to rank with confidence.", "The gap depends on the order: in r²SCAN and on the same k-points, another state, with opposed spins and no net moment, has a gap that is 0.13 eV wider.", "Without a U, the gap in r²SCAN of a compound with moments on an open d shell can be several times too narrow."]}, "run_times": {"this_property": ["Our DFT code, r²SCAN single point with density of states, 2 runs (22 atoms, 75 k-points, 847-point k-mesh for the density of states, spin-polarised): 1.7 to 2.1 min each on 16 vCPUs.", "Of these, the runs added for the analysis of the shells used 27 vCPU-minutes.", "Of these, the runs added for the analysis of the band edges used 34 vCPU-minutes."]}}